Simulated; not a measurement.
{"formula": "Li6CuCl8", "space_group": "I4/mmm", "property": "magnetic ground state among collinear orders", "method": {"name": "r²SCAN+U (U = 3 eV on Cu)", "program": "dft", "known_error": "It can choose the wrong order, or give one to a crystal that really has none, and on three antiferromagnets of divalent Cu in our tests, r²SCAN with a U made the strongest coupling 1.3 to 1.9 times the measured one. Its competing phases and elements may have used any of our builds. Put on one zero, their energies agreed within 0.13 meV per atom in nine of ten, but about one magnetic run in fifty ended in another state."}, "notes": ["The moments are spins alone, and a site's is that within a sphere whose radius is about 0.4 of its atom's shortest bond.", "A label such as Cl3 counts that element's sites, in the structure's order.", "In our tests on five chlorides and bromides, the gap in r²SCAN with a U was up to 1.5 eV too narrow.", "With a U, an order of the d orbitals can distort a crystal far more than it really does."], "caution": "Some of these results are doubtful; see the notes after them.", "structure": {"cell": {"a": 7.135, "c": 10.483}, "sites": [["Li", "4c", 0, 0.5, 0], ["Li", "8f", 0.25, 0.25, 0.25], ["Cu", "2a", 0, 0, 0], ["Cl", "4d", 0, 0.5, 0.25], ["Cl", "4e", 0, 0, 0.2574], ["Cl", "8h", 0.2315, 0.2315, 0]], "relaxed_in": "r²SCAN+U (U = 3 eV on Cu)", "starting_structure": "a calculated one from the Alexandria database"}, "values": {"magnetic_order": "antiferromagnetic", "kind_of_order_is_decided_in_this_method": true, "net_moment_μB_per_formula_unit": 0.0, "site_moments_μB": {"Cu": [0.61, -0.61], "Cl3": [0.08, -0.08]}, "list_of_orders": [{"order": "the ground state's order (spins opposed in all of the Cu–Cu pairs at 7.13 Å and half at 7.27 Å)", "energy_meV_per_magnetic_atom": -2.5}, {"order": "spins opposed in half of the Cu–Cu pairs at 7.13 Å and half at 7.27 Å", "energy_meV_per_magnetic_atom": -1.0}, {"order": "parallel spins", "energy_meV_per_magnetic_atom": 0}, {"order": "spins opposed in none of the Cu–Cu pairs at 7.13 Å and all at 7.27 Å", "energy_meV_per_magnetic_atom": 0.8}]}, "ground_state": {"method": "r²SCAN+U", "program": "dft", "energy_above_hull_meV_per_atom": 10}, "notes_on_the_results": {"notes": ["By their coarse meshes of k-points, the list's energies can be several meV off.", "The crystal's relaxation began in space group Fm-3m with 15 atoms in the primitive cell, and didn't keep that symmetry.", "Spins are opposed in all of the Cu–Cu pairs at 7.13 Å and in half at 7.27 Å. The spins form alternating (110) layers, 5.0 Å apart. In the usual cubic axes of the undistorted crystal, they are (100) layers. With its spins parallel, the net moment is 1.00 μB per formula unit, which counts the spin outside the spheres too.", "This is the lowest state found from five collinear starts. The list's distances and energies, per Cu, are from rougher runs with fewer k-points, on the structure relaxed from parallel spins. With the full k-points, and relaxed only where that promised a gain, this state lies 2.5 meV per Cu below parallel spins. Relaxing this order promised next to no gain, so its structure is the one to which the parallel start relaxed. The list leaves out the state without moments, which lies at +471.", "The electrons with a U may settle in several states, and this is the lowest that a search found in this cell. The orbitals with a U have less symmetry than the starting structure, and the atoms were free to follow. A run that starts from free atoms' orbitals, with high parallel spins, ends instead in a metal. That lies 11 meV per atom above the lowest state that a search of the orbitals finds, with both on a starting guess that a learned potential had relaxed and DFT hadn't."]}}